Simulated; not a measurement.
{"formula": "KNaLaNbO5", "space_group": "P4/nmm", "property": "point defect", "of": {"defect": "O vacancy", "site": ["O", "8j", 0.0216, 0.0216, 0.6762]}, "method": {"name": "DD-RSH-CAM supercell at one k-point, with the atoms held where r²SCAN left them after a search in PBEsol, and corrected for its size", "program": "VASP 6.6.1, with our DFT code for the band gap and the permittivities, and pydefect 0.10.1 for the correction", "known_error": "Seven anion vacancies' levels were 0.2 eV from measured ones on average."}, "notes": ["VASP then ran DD-RSH-CAM on three of the defect's structures and on the perfect cell, with the atoms held. Those are the states that were stable in r²SCAN or might become so, and the hybrid hasn't tested any other charge. The valence-band top is the perfect cell's highest level, moved by r²SCAN's step from its k-point to the true top, and the gap of 6.8 eV is DD-RSH-CAM's by our DFT code. DD-RSH-CAM's share of exact exchange falls from 100% at short range to 30% at long range, which is the inverse of the crystal's electronic permittivity, and is half way between at 0.4 Å. Where a band edge is made of d levels whose shell isn't full, DD-RSH-CAM's gap can be far too wide: by 1 to 3 eV in the monoxides from MnO to NiO (Liu et al., 2020, J. Phys.: Condens. Matter 32, 015502). In our tests it is 0.7 eV too wide in TiO₂, whose shell is empty, and in LiCoO₂, whose cobalt has no moment, it is 6.5 eV where HSE06 gives 4.2.", "The remaining notes are on the crystal's structure and ground state.", "In a wide-gap oxide of Ti, V, Nb, Ta, Mo or W, the gap in r²SCAN is typically 0 to 15% below the measured edge of absorption, by our tests."], "caution": "Some of these results are doubtful; see the notes after them.", "values": {"host_band_gap_eV": 6.76, "stable_charges": [2, 1, 0], "further_charges_may_be_stable": true, "transition_levels": [{"charges": "+2/+1", "above_valence_band_eV": 4.79, "below_conduction_band_eV": 1.97}, {"charges": "+1/0", "above_valence_band_eV": 5.16, "below_conduction_band_eV": 1.6}]}, "structure": {"origin_choice": 2, "cell": {"a": 5.796, "c": 8.271}, "sites": [["K", "2a", 0.75, 0.25, 0], ["Na", "2c", 0.25, 0.25, 0.2413], ["La", "2b", 0.75, 0.25, 0.5], ["Nb", "2c", 0.25, 0.25, 0.747], ["O", "2c", 0.25, 0.25, 0.9686], ["O", "8j", 0.0216, 0.0216, 0.6762]], "relaxed_in": "r²SCAN", "starting_structure": "a measured one from the Crystallography Open Database"}, "ground_state": {"method": "r²SCAN", "program": "our DFT code", "energy_above_hull_meV_per_atom": 0, "magnetic_order": "none"}, "notes_on_the_results": {"notes": ["Charges from +2 to 0 were calculated, in a supercell of 72 atoms whose images lie 11.6 Å apart. There, at one mean-value k-point, away from Γ, VASP relaxed eight defect structures with PBEsol, and then, with r²SCAN, the best at each charge that the defect held. A relaxation stops, often at its first step in the second functional, once it is predicted to gain under 4 meV more in the first or 8 meV in the second, and that gain is counted. One that runs out of steps may have up to 50 meV left. The size correction (after Kumagai and Oba) uses a static permittivity of 13.7 to 13.9 by axis. Of two sites it is on the one that is lowest at a charge of +2, by 3.92 eV in PBEsol. Its other charges were started only there, and on another site its levels may differ.", "As the Fermi level rises through the gap, the defect's charge goes from +2 to +1, then 0. (+2/+1) lies 4.79 eV above the valence-band top and 1.97 eV below the conduction-band bottom. (+1/0) lies 5.16 eV above the valence-band top and 1.60 eV below the conduction-band bottom. No negative state was found to be stable in the gap.", "Counting from the valence-band top, the study from r²SCAN's energies, in HSE06's gap of 5.1 eV, has (+2/+1) at 3.46 eV; (+1/0) at 3.91 eV. That puts (+2/+1) 1.61 eV and (+1/0) 1.16 eV below HSE06's conduction-band bottom.", "At a charge of +2, its nearest Nb (at first 1.96 Å away) moves about 0.3 Å outwards, and its nearest Na (at first 2.33 Å away) moves about 0.15 Å outwards. At a charge of +1, with one unpaired electron and 68% of the atoms' spin on one Nb, its nearest Nb (at first 1.96 Å away) moves about 0.15 Å outwards, and its nearest Na (at first 2.33 Å away) moves about 0.1 Å outwards. At a charge of 0, its nearest Nb (at first 1.96 Å away) moves about 0.05 Å outwards, and its nearest Na (at first 2.33 Å away) moves about 0.05 Å outwards.", "At a charge of +1, DD-RSH-CAM leaves a force of 0.9 eV/Å, net of any in the perfect cell, on an atom, so that state might gain up to some tenths of an eV by relaxing.", "Much of the conduction-band bottom lies on La, whose 4f levels r²SCAN misplaces, so the defect's levels are less sure than usual. No run was made at a negative charge, since the search stops where PBEsol shows no level of the defect's own for more electrons, so such a state isn't ruled out."]}, "run_times": {"this_property": ["Our DFT code, r²SCAN DFPT permittivity and Born charges with their ground state (18 atoms, 36 k-points, further k-points of its own for the field's response): 12 s on 16 vCPUs (AMD EPYC).", "Our DFT code, RPA@r²SCAN dielectric matrix at one q-point with its ground state (18 atoms, 2 k-points, 1,159 empty bands, 150 eV screening cutoff): 23 s on 16 vCPUs (AMD EPYC).", "Our DFT code, DD-RSH-CAM single point (18 atoms, 32 k-points): 48 s on 16 vCPUs (AMD EPYC).", "Our DFT code, r²SCAN single point (18 atoms, 36 k-points): 7 s on 4 vCPUs (Intel Xeon 6975P-C).", "Our DFT code, HSE06 single point (18 atoms, 32 k-points): 42 s on 16 vCPUs (AMD EPYC).", "Our DFT code, r²SCAN single point with band energies (18 atoms, 64 k-points, bands at 4 k-points): 12 s on 4 vCPUs (AMD EPYC).", "Our DFT code, r²SCAN DFPT Γ-point phonons, permittivity and Born charges with their ground state (18 atoms, 36 k-points, further k-points of its own for the field's response): 37 s on 16 vCPUs (AMD EPYC).", "pydefect, finite-size charge corrections, 9 runs: 2 to 4 s each on 4 vCPUs, summing to 21 s.", "Its runs, timed or not, include those on the perfect crystal, and the semilocal search for the defect's structures."]}}